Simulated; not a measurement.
{"formula": "La2Mo2Ge2C", "space_group": "C2/m", "property": "Bader charges", "method": {"name": "r²SCAN, with Bader's analysis of the density", "program": "our DFT code", "known_error": "In our tests on over 100 crystals, our DFT code's and VASP's mean charges of an element differed by 0.01 e in the median, and by about 0.3 e at most, in perchlorates, where our DFT code's match a calculation with all the electrons."}, "notes": ["A Bader charge is not an oxidation state: in a salt it's usually smaller, and in an alloy it also counts how the atoms share the space.", "Our own script averages the atoms' charges, and gives any maximum of the density on a bond between two like atoms of a non-metal or metalloid to those atoms.", "Electrons between the atoms, as in an electride, count as an atom's unless the density has a maximum there."], "values": {"mean_charges_e": {"La": 1.5, "Mo": 0.37, "Ge": -1.07, "C": -1.61}, "mean_basin_volumes_Å3": {"La": 21.8, "Mo": 18.1, "Ge": 23.2, "C": 14.6}}, "structure": {"cell": {"a": 11.371, "b": 4.005, "c": 7.532, "beta": 124.73}, "sites": [["La", "4i", 0.4269, 0, 0.7008], ["Mo", "4i", 0.2011, 0, 0.0716], ["Ge", "4i", 0.1443, 0, 0.6824], ["C", "2a", 0, 0, 0]], "relaxed_in": "r²SCAN", "starting_structure": "a calculated one from the Alexandria database"}, "ground_state": {"method": "r²SCAN", "program": "our DFT code", "energy_above_hull_meV_per_atom": 29, "magnetic_order": "none"}, "run_times": {"this_property": ["Our DFT code, r²SCAN single point with Bader charges (7 atoms, 672 k-points): 13 s on 16 vCPUs (AMD EPYC)."]}}